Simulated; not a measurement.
{"conductor": "Mo (bcc)", "boundary": "Σ9 (221)[1-10] symmetric tilt boundary", "disorientation_deg": 38.9, "guest": "P", "series": ["The resistance that guests add to the Σ9 (221)[1-10] symmetric tilt boundary of Mo (bcc)", "The resistance that P adds to conductors' grain boundaries"], "method": "Landauer transmission at zero bias between two semi-infinite perfect crystals, from plane-wave PAW DFT in our DFT code, in r²SCAN, PBEsol and LAK (the meta-GGA of Lebeda, Aschebrock and Kümmel), all on one structure. The junction's potential comes from a slab of 95 atoms, with about 15 Å or more of each crystal, k-points that span 38 Å or more, a Gaussian smearing of 0.1 eV and no search for lower electronic states. Each crystal's potential comes from a bulk run of its own. The plane waves fade out smoothly around 450 eV in r²SCAN, 300 eV in PBEsol and 570 eV in LAK. The conductance per area, G, is averaged over the electrons' energies at 300 K, with the atoms at rest, and is summed over 827 inequivalent k-points in r²SCAN, which the program refined. With G₁ and G₂ the perfect crystals' ballistic conductances, the specific resistance is 1/G − (1/G₁ + 1/G₂)/2, a formula that takes the arriving electrons' directions to be randomised. 1 fΩ m² is 10⁻¹⁵ Ω m². Those sizes and methods are of the cell with 3.36 guests per nm². The clean boundary has the same cutoffs, in its own repeat.", "structure_found_by": "The clean boundary is flat, ordered and at 0 K. 2,427 trials on interatomic potentials, ranked by the learned potential PET-MAD, proposed its forms. r²SCAN relaxed the best in a periodic bicrystal, whose boundaries are about 13 Å apart, and this is the lowest that ended soundly, or the simplest that ties with it. It was then set between two perfect crystals at r²SCAN's lattice, which were held at the offset of that bicrystal's grains, and r²SCAN relaxed the 20 Å between them again, in a slab with about 7 Å or more of each. At 1.12 guests per nm², a learned potential proposed the guest's sites, r²SCAN relaxed 7 of them, and the lowest sound one was taken. Each denser cell starts from that site in a smaller repeat, with no new search, so it needn't be the lowest form at its coverage, and whether it would form wasn't calculated. Every cell was relaxed as a bicrystal with guests at one of its two boundaries, whose grains could part and slide, and then between perfect crystals as the clean one was. The guests are an ordered array, and not a random one. The dilute guest had no moment over 0.1 μB, so no cell has spin.", "tests": "On 15 ordered grain boundaries in 11 conductors, 25 Å of each crystal in the slab changed the resistance by at most 0.5%. Relaxing a region about 10 Å thicker around each of those boundaries changed its resistance by at most 2%. As a second code, SIESTA with TBtrans repeated 200 of our smaller ordered boundaries in PBEsol, on the same structures and by the same formula. Of those, 95 had a guest, and 183 were drawn at random. It gave no result on 2 more. Our DFT code's whole resistance differed from SIESTA's by a median 1.3%, and by at most 20%. In seven null tests, in which the guest was the host's own atom in a shaken supercell, the resistance came within 1.5% of the clean boundary's, and our margin for a real change is twice that. Without the refined run, what the guests add in the main method moved by a median 0.2% of the clean boundary's resistance, and by at most 3%, in 51 cells of 19 cases. A null test at copper's coherent twin was then 3.6% off, so without that run the margin is 7% at a boundary that reflects under a tenth.", "lab_check": "We found no usable measurement of what a known amount of an impurity adds to a boundary's resistance. On elemental metals' clean boundaries this method missed its lab check, as in earlier studies, since real polycrystals resisted up to several times as much.", "the_dilute_site": {"about": "In r²SCAN, PBEsol and RPBE, on r²SCAN's structures, scaled to each method's lattice, at a fixed length and at 0 K. A negative energy favours the boundary over the guest's lowest site in the bulk. In 20 tests, twice the area moved such an energy by about 0.04 eV on average (3 to 6% of the mean size), and by 0.2 eV at most. The lab check above isn't of these energies.", "sort": "in place of Mo", "distance_from_the_boundary's_plane_A": 0.53, "segregation_energy_eV": {"r²SCAN": -2.27, "PBEsol": -2.01, "RPBE": -2.05}}, "by_coverage": [{"guests_per_nm2": 1.12, "guests'_spacing_along_their_rows_and_between_those_A": [9.5, 9.4], "doubts": ["Some of these results are doubtful; see the notes after them."], "results": {"r²SCAN": {"specific_resistance_fOhm_m2": 0.851, "conductance_per_fOhm_m2": 0.5929, "perfect_crystal's_ballistic_conductance_per_fOhm_m2": 1.2, "percent_of_channels_reflected": 50.4, "program's_estimate_of_the_k_sum's_error_in_the_conductance_percent": 0.8}, "PBEsol": {"specific_resistance_fOhm_m2": 0.814, "conductance_per_fOhm_m2": 0.6165, "perfect_crystal's_ballistic_conductance_per_fOhm_m2": 1.24, "percent_of_channels_reflected": 50.2, "program's_estimate_of_the_k_sum's_error_in_the_conductance_percent": 0.8}, "LAK": {"specific_resistance_fOhm_m2": 0.901, "conductance_per_fOhm_m2": 0.5652, "perfect_crystal's_ballistic_conductance_per_fOhm_m2": 1.15, "percent_of_channels_reflected": 50.9, "program's_estimate_of_the_k_sum's_error_in_the_conductance_percent": 0.9}}, "clean_boundary's_specific_resistance_fOhm_m2": {"r²SCAN": 0.894, "PBEsol": 0.846, "LAK": 0.944}, "added_resistance_fOhm_m2": {"r²SCAN": -0.043, "PBEsol": -0.031, "LAK": -0.044}, "added_as_percent_of_the_clean": {"r²SCAN": -5, "PBEsol": -4, "LAK": -5}, "agreement": "All 3 methods with a value have it lower the resistance, by 4% to 5%.", "in_r²SCAN": {"guest's_neighbours_within_1.25_times_its_shortest_bonds_A": {"Mo": [2.35, 2.41, 2.47, 2.59, 2.73, 2.73, 2.83, 2.84, 2.84, 2.84]}, "widening_over_the_clean_boundary_A": -0.06, "grains'_slide_from_the_start_A": 0.05, "largest_change_in_a_distance_under_3.5_A_from_the_start_A": 0.04, "guest's_Bader_charge_e": -1.14}, "notes_on_the_results": {"doubts": ["In r²SCAN and PBEsol and LAK this cell or the clean one lacks the second, refined self-consistent run, so their difference is less sure.", "In the transmission's longer slab r²SCAN leaves a force of 0.10 eV/Å on a relaxed atom."]}}, {"guests_per_nm2": 3.36, "guests'_spacing_along_their_rows_and_between_those_A": [4.5, 6.7], "doubts": ["Some of these results are doubtful; see the notes after them."], "results": {"r²SCAN": {"specific_resistance_fOhm_m2": 1.09, "conductance_per_fOhm_m2": 0.5197, "perfect_crystal's_ballistic_conductance_per_fOhm_m2": 1.2, "percent_of_channels_reflected": 56.6, "program's_estimate_of_the_k_sum's_error_in_the_conductance_percent": 0.8}, "PBEsol": {"specific_resistance_fOhm_m2": 0.993, "conductance_per_fOhm_m2": 0.5553, "perfect_crystal's_ballistic_conductance_per_fOhm_m2": 1.24, "percent_of_channels_reflected": 55.1, "program's_estimate_of_the_k_sum's_error_in_the_conductance_percent": 0.8}, "LAK": {"specific_resistance_fOhm_m2": 1.21, "conductance_per_fOhm_m2": 0.4813, "perfect_crystal's_ballistic_conductance_per_fOhm_m2": 1.15, "percent_of_channels_reflected": 58.1, "program's_estimate_of_the_k_sum's_error_in_the_conductance_percent": 0.9}}, "clean_boundary's_specific_resistance_fOhm_m2": {"r²SCAN": 0.894, "PBEsol": 0.846, "LAK": 0.944}, "added_resistance_fOhm_m2": {"r²SCAN": 0.195, "PBEsol": 0.147, "LAK": 0.264}, "added_as_percent_of_the_clean": {"r²SCAN": 22, "PBEsol": 17, "LAK": 28}, "agreement": "All 3 methods with a value have it raise the resistance, by 17% to 28%.", "in_r²SCAN": {"guest's_neighbours_within_1.25_times_its_shortest_bonds_A": {"Mo": [2.34, 2.36, 2.49, 2.52, 2.73, 2.74, 2.8, 2.81, 2.81, 2.82]}, "widening_over_the_clean_boundary_A": -0.19, "grains'_slide_from_the_start_A": 0.22, "largest_change_in_a_distance_under_3.5_A_from_the_start_A": 0.34, "guest's_Bader_charge_e": -1.12}, "notes_on_the_results": {"doubts": ["In r²SCAN and PBEsol and LAK this cell or the clean one lacks the second, refined self-consistent run, so their difference is less sure.", "In the transmission's longer slab r²SCAN leaves a force of 0.12 eV/Å on a relaxed atom."]}}], "the_boundary": {"about": "In r²SCAN, for the clean boundary in the periodic bicrystal. A bond joins atoms within 3.8 Å. An atom is disturbed if its neighbours lie, as a root mean square, over a tenth of the shortest bond from their places in either grain.", "lattice_constants_A": [3.151, 3.151, 3.151], "energy_J_m2": 2.258, "excess_volume_A3_per_A2": 0.25, "repeat's_area_A2": 29.8, "the_boundary's_plane_is": "no mirror or glide plane", "disturbed_atoms_per_nm2": 33.6, "net_bonds_missing_per_nm2": 13.4, "shortest_distances_A": {"bicrystal": {"Mo–Mo": 2.41}, "bulk": {"Mo–Mo": 2.73}}}, "structure_at_3.36_guests_per_nm2": {"guest's_place_among_the_atoms_between_counted_from_0": 18, "repeat_in_the_plane_A": [[4.4559, 0.0, 0.0], [2.2279, 6.6838, 0.0]], "lower_crystal": {"fills_the_heights_below_A": 3.032, "vectors_A": [[-4.4559, 0.0, 0.0], [-2.2279, -6.6838, 0.0], [-2.2279, -1.4853, 0.5251]], "atoms_A": [["Mo", 2.222, 1.364, 6.445]]}, "atoms_between_A": [["Mo", 4.45, 3.59, 3.298], ["Mo", 2.222, 2.108, 3.82], ["Mo", 4.45, 0.625, 4.341], ["Mo", 4.45, 5.827, 4.863], ["Mo", 2.222, 4.341, 5.395], ["Mo", 4.449, 2.853, 5.917], ["Mo", 2.222, 1.364, 6.434], ["Mo", 2.222, 6.564, 6.971], ["Mo", 4.449, 5.083, 7.495], ["Mo", 2.221, 3.58, 8.015], ["Mo", 4.449, 2.116, 8.533], ["Mo", 2.222, 0.614, 9.086], ["Mo", 2.221, 5.822, 9.563], ["Mo", 4.448, 4.327, 10.143], ["Mo", 2.222, 2.833, 10.652], ["Mo", 4.451, 1.406, 11.115], ["Mo", 4.45, 6.506, 11.748], ["Mo", 2.22, 5.053, 12.013], ["P", 4.458, 0.547, 13.29], ["Mo", 2.232, 2.134, 13.312], ["Mo", 4.462, 3.586, 13.586], ["Mo", 2.241, 5.071, 14.533], ["Mo", 4.466, 6.557, 14.878], ["Mo", 4.465, 1.437, 15.473], ["Mo", 2.237, 2.867, 15.946], ["Mo", 4.467, 4.348, 16.467], ["Mo", 2.238, 5.841, 17.04], ["Mo", 2.238, 0.645, 17.516], ["Mo", 4.466, 2.14, 18.067], ["Mo", 2.238, 3.614, 18.587], ["Mo", 4.466, 5.104, 19.108], ["Mo", 2.238, 6.594, 19.632], ["Mo", 2.238, 1.394, 20.162], ["Mo", 4.466, 2.882, 20.689], ["Mo", 2.238, 4.364, 21.209], ["Mo", 4.466, 5.849, 21.734], ["Mo", 4.466, 0.642, 22.261]], "upper_crystal": {"fills_the_heights_above_A": 22.521, "vectors_A": [[4.4559, 0.0, 0.0], [2.2279, 6.6838, 0.0], [2.2279, 1.4853, 0.5251]], "atoms_A": [["Mo", 4.466, 5.103, 19.108]]}}, "run_times": ["r²SCAN relaxation between two leads, in our DFT code (63 atoms): 13 s on one H200.", "r²SCAN relaxation of a bicrystal and its third vector, in our DFT code (144 atoms): 17 s on one H100.", "r²SCAN relaxation of a bicrystal and its third vector, in our DFT code (144 atoms): 137 s on 32 vCPUs (AMD EPYC 9755).", "r²SCAN relaxation between two leads, in our DFT code, 2 runs (63 to 189 atoms): 12 to 28 s each on one H100.", "r²SCAN transmission in our DFT code, 3 runs (95 to 285 atoms): 70 to 793 s each on one H100.", "PBEsol transmission in our DFT code, 3 runs (95 to 285 atoms): 64 to 524 s each on one H100.", "LAK transmission in our DFT code, 3 runs (95 to 285 atoms): 82 to 758 s each on one H100.", "r²SCAN relaxation of a bicrystal and its third vector, in our DFT code, 2 runs (48 atoms): 73 to 133 s each on 16 vCPUs (AMD EPYC, Intel Xeon)."]}